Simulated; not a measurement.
{"material": "amorphous La₂Si₂O₇", "defect": "Sn in place of Si", "method": "These results are calculated by density functional theory, in the hybrid HSE06 unless a key names another functional. The film is modelled by 6 periodic cells, with no surface, which were chosen from 8 for a low energy, a wide gap and few dangling bonds. First the learned potential PET-MAD-S 1.6 quenched them from the melt at about 70 K/ps, with springs to keep hot anions from pairing. r²SCAN then aged each by keeping whichever of over 100 local disturbances lowered it, and r²SCAN+rVV10 relaxed it to zero stress. Plain r²SCAN then relaxed its atoms once more. Each site is a random Si atom of a cell. The film only relaxes about the defect, and isn't melted or annealed with it, so an impurity that was there during growth may be bonded otherwise. Our plane-wave PAW DFT code relaxed each charge at fixed volume and spin, first in r²SCAN (500 eV) from distorted starts and from the neighbouring charges' structures, and then in HSE06 (450 eV) from the best of those, at Γ. Spin–orbit coupling and zero-point motion are left out. Charged cells have Kumagai and Oba's correction, and vertical levels that of Gake et al., both in our own code, with the film's dielectric constants from perturbation theory in r²SCAN, at Γ in one to three of its cells.", "known_error": "In our tests, mostly on vacancies, H and main-group guests in oxides and nitrides, a site's thermodynamic level in HSE06 moved by 0.05 eV in VASP at the same structures (root mean square), by 0.2 in a cell four times as large, and by 0.2 with 60% more starts, which moved a mean of six sites by 0.1. Most hardly moved, and a few by 1 eV or more. Those starts moved HSE06's vertical levels by 0.4 eV, and formation energies in both HSE06 and r²SCAN by 0.2, apart from two sites in Si₃N₄. Where we compared them, HSE06's gaps of such cells lay from about 1.5 eV under measured ones (SiO₂ and AlN) to about 1 over (Nb₂O₅), so whether a level near an edge is in a real film's gap isn't settled.", "check_against_measurements": "In HSE06, eleven vertical levels in amorphous oxides were 0.9 eV from measured absorption, photoemission and detrapping energies (root mean square), which misses our bar of 0.6, though an absorption also has the attraction that these leave out. The error in a change was 1.2 eV, against 2.1 for predicting none. HSE06's thermodynamic levels in two silicate glasses failed against redox potentials in melts: under 80% of pairs were in order, and changes were worse than predicting none. A melt compensates each charge and these cells don't, and the errors follow the defect's charge, by about 1 eV for each unit.", "definitions": "A level is the Fermi level at which two relaxed charges are equal in energy, whatever barrier lies between them. A vertical level keeps the atoms of its first charge, and has no attraction between electron and hole. Each method's edges are its own highest filled and lowest empty levels of the same cell with nothing added. They can be tail states, and they and the film's own traps can lie on the miscoordinated atoms that a fast quench leaves. U is the level at which a charge gains an electron less that at which it loses one. It is given only at sites where every carrier is on or beside the defect, and the spin on the Sn changes in both steps with no bond between anions made or broken, so its mean needn't be the difference of the mean levels. A carrier counts as spread if under about half of it lies in a sphere of 15 atoms' volume. So small a cell can't hold a shallow, hydrogen-like state. A state with no unpaired electron is spin-restricted. Each method has its own state of each charge, which is the lowest that it found, except that one with a spread carrier has to be 0.7 eV lower to count, and one with a carrier trapped elsewhere 0.5 eV. Charges that weren't tried can be lower, as the film itself can trap further carriers. A bond is any contact within 0.45 Å of the covalent radii's sum that no third atom bridges at over 80°. Formation energies have the Fermi level at the method's own valence edge, and exchange atoms with grey Sn and Si. They leave out what the glass itself gained, where undoing the defect shows a gain. If the Sn held all the change, its formal valence would be the charge plus 4. An atom's spin or share is that in its Voronoi cell.", "charges_tried": ["+1", "0", "−1", "−2"], "site": "6 of 6", "place_angstrom": [3.55, 0.76, 4.46], "bonds_of_the_Si_that_was_there_in_r2scan": "O at 1.59, O at 1.59, O at 1.63, O at 1.66 Å", "the_host_cells_atoms_by_number_of_bonds_in_r2scan": {"La": {"6": 3, "7": 9, "8": 8}, "O": {"2": 5, "3": 45, "4": 20}, "Si": {"4": 20}}, "structure_before_relaxing_made_from_the_r2scan_host": {"lattice_angstrom": [[11.977, -0.311, 0.285], [-0.309, 11.547, -0.32], [0.277, -0.315, 11.584]], "positions_angstrom": {"La1": [6.48, 7.74, 9.42], "La2": [6.66, 2.02, 5.07], "La3": [6.73, 9.96, 1.28], "La4": [5.47, 8.17, 4.59], "La5": [9.79, 0.38, -0.18], "La6": [0.75, 9.2, 0.28], "La7": [9.28, 1.43, 8.03], "La8": [9.36, 7.27, 3.29], "La9": [0.95, -0.21, 9.03], "La10": [10.35, 4.17, 1.32], "La11": [0.18, 10.12, 3.99], "La12": [3.38, 5.8, 7.99], "La13": [4.55, 1.27, 8.06], "La14": [1.19, 6.81, 2.99], "La15": [9.71, 8.81, 7.21], "La16": [10.14, 1.26, 3.69], "La17": [2.3, 3.26, 2.92], "La18": [10.43, 4.46, 5.61], "La19": [10.85, 5.68, 9.47], "La20": [4.13, 1.22, 0.53], "O21": [10.9, 0.72, 9.35], "O22": [4.3, 6.11, 5.93], "O23": [7.11, 6.42, 4.7], "O24": [6.88, 0.84, 7.22], "O25": [5.88, 3.31, 6.88], "O26": [1.76, 9.28, 9.64], "O27": [8.2, 0.31, 10.0], "O28": [4.76, 9.42, 2.6], "O29": [12.27, -0.19, 2.82], "O30": [6.24, 9.87, 10.7], "O31": [9.47, 3.77, 10.65], "O32": [1.03, 2.46, 6.84], "O33": [11.06, 7.54, 11.03], "O34": [10.6, 5.21, 3.43], "O35": [10.61, 9.65, 9.42], "O36": [6.36, 10.16, 8.28], "O37": [7.37, 7.7, 7.06], "O38": [9.0, 10.79, 2.36], "O39": [4.6, 4.47, 3.8], "O40": [3.07, 10.6, 7.9], "O41": [2.05, 1.42, 4.75], "O42": [12.03, 2.73, 4.66], "O43": [4.12, 8.09, 8.87], "O44": [1.0, 4.77, 1.53], "O45": [1.9, 1.77, 1.2], "O46": [6.54, 0.85, 1.4], "O47": [1.96, 8.95, 2.43], "O48": [4.11, 1.54, 3.18], "O49": [1.06, 5.03, 7.97], "O50": [8.48, 10.72, 6.93], "O51": [2.17, 5.01, 4.57], "O52": [11.52, 7.1, 7.72], "O53": [6.55, 3.22, 2.64], "O54": [7.26, 5.24, 10.86], "O55": [7.47, 9.0, 3.43], "O56": [11.27, 1.8, 1.48], "O57": [9.02, 2.71, 5.3], "O58": [3.42, 3.42, 8.47], "O59": [4.2, 3.59, 1.38], "O60": [4.5, 0.99, 5.71], "O61": [8.79, 9.69, -0.13], "O62": [8.8, 2.25, 1.72], "O63": [9.44, 6.7, 5.76], "O64": [9.03, 7.57, 9.39], "O65": [5.59, 0.6, 10.04], "O66": [7.43, 3.43, 8.99], "O67": [1.95, 6.67, 11.94], "O68": [12.51, -0.58, 11.76], "O69": [2.17, 8.09, 7.31], "O70": [0.2, 9.83, 6.65], "O71": [2.98, 1.52, 10.12], "O72": [0.68, 7.87, 5.06], "O73": [5.75, 5.52, 8.5], "O74": [10.85, 3.44, 7.93], "O75": [9.69, 9.52, 4.64], "O76": [3.6, 6.93, 3.56], "O77": [2.86, 10.77, 3.8], "O78": [0.92, 2.81, 9.33], "O79": [5.92, 5.64, 1.75], "O80": [5.99, 10.03, 5.71], "O81": [2.6, 4.29, 10.76], "O82": [3.07, 10.71, 0.98], "O83": [12.04, 4.78, 11.23], "O84": [7.89, 5.05, 6.98], "O85": [8.52, 6.01, 1.39], "O86": [11.41, 8.09, 2.69], "O87": [8.15, 0.09, 4.7], "O88": [11.52, 0.4, 5.7], "O89": [6.63, 7.78, 0.38], "O90": [7.19, 2.75, 11.6], "Si91": [0.62, 1.9, 5.38], "Si92": [2.9, 9.1, 8.48], "Si93": [7.22, 2.29, 1.43], "Si94": [6.64, 4.35, 7.83], "Si95": [7.87, 3.77, 10.53], "Si96": [0.68, 8.25, 6.63], "Si97": [6.78, -0.47, 9.98], "Si98": [7.84, 6.48, 6.12], "Si99": [3.25, 9.93, 2.38], "Si100": [8.46, 10.24, 3.81], "Si101": [5.3, 4.27, 2.32], "Si102": [7.05, 6.28, 0.76], "Si103": [0.5, 1.01, 1.19], "Si104": [1.53, 5.15, 11.66], "Si105": [9.93, 8.52, 10.4], "Si106": [0.46, 3.54, 7.94], "Si107": [3.66, 5.65, 4.53], "Si108": [6.85, 10.77, 6.81], "Si109": [2.51, 3.01, 9.75], "Sn110": [3.55, 0.76, 4.46]}}, "gap_in_hse06_ev": 5.77, "gap_in_r2scan_ev": 4.46, "levels": [{"charges": "+1/0", "above_valence_edge_in_hse06_ev": 1.49, "below_conduction_edge_in_hse06_ev": 4.28, "above_valence_edge_in_r2scan_ev": 0.63, "notes_on_hse06": ["Here a carrier lies mainly on the film's atoms beyond the defect's first neighbours at charge +1, in a trap that the film has anyway or that the defect made."]}, {"charges": "0/−1", "above_valence_edge_in_hse06_ev": 3.55, "below_conduction_edge_in_hse06_ev": 2.22, "above_valence_edge_in_r2scan_ev": 2.53}, {"charges": "−1/−2", "above_valence_edge_in_hse06_ev": 3.01, "below_conduction_edge_in_hse06_ev": 2.76, "above_valence_edge_in_r2scan_ev": 2.2}, {"charges": "0/−2", "above_valence_edge_in_hse06_ev": 3.28, "below_conduction_edge_in_hse06_ev": 2.49, "above_valence_edge_in_r2scan_ev": 2.37}], "vertical_levels": [{"from_charge": "0", "to_charge": "−1", "above_valence_edge_in_hse06_ev": 5.62, "below_conduction_edge_in_hse06_ev": 0.14}, {"from_charge": "−1", "to_charge": "0", "above_valence_edge_in_hse06_ev": 1.42, "below_conduction_edge_in_hse06_ev": 4.35}, {"from_charge": "−1", "to_charge": "−2", "above_valence_edge_in_hse06_ev": 4.57, "below_conduction_edge_in_hse06_ev": 1.2}, {"from_charge": "−2", "to_charge": "−1", "above_valence_edge_in_hse06_ev": 1.55, "below_conduction_edge_in_hse06_ev": 4.22}], "u_by_charge_in_hse06_ev": {"−1": -0.54}, "gained_by_the_glass_itself_in_hse06_ev": 0.03, "gained_by_the_glass_itself_in_r2scan_ev": 0.08, "states_in_hse06": [{"charge": "+1", "unpaired_electrons": 1, "carriers": "some trapped elsewhere in the film", "lowest_of_the_charges_tried_at_fermi_levels": "below 1.49 eV", "formation_energy_in_r2scan_ev": 5.13, "correction_included_in_hse06_ev": 0.25, "bonds_of_the_added_Sn": "O at 1.89, O at 1.90, O at 1.97, O at 1.97 Å", "atoms_with_most_spin": [{"atom": "O38", "spin": 0.63, "from_the_added_atom_angstrom": 5.8, "bonds": "Si at 1.84, La at 2.43, La at 2.56 Å"}, {"atom": "O87", "spin": 0.35, "from_the_added_atom_angstrom": 4.5, "bonds": "Si at 1.68, La at 2.45, La at 2.52 Å"}], "other_minima": [{"uncorrected_energy_over_this_in_hse06_ev": 0.86, "unpaired_electrons": 1, "carriers": "on or beside the defect"}, {"uncorrected_energy_over_this_in_hse06_ev": 1.31, "unpaired_electrons": 1, "carriers": "on or beside the defect"}], "unpaired_electrons_tried_in_either_method": [1], "starts": {"HSE06": 3, "r²SCAN": 18}, "largest_force_ev_per_angstrom": 0.022, "relaxed_positions_of_atoms_that_moved_over_0.15_angstrom": {"La2": [6.86, 2.34, 5.07], "La6": [1.02, 9.06, -0.1], "La7": [9.37, 1.66, 8.36], "La8": [9.47, 7.37, 3.26], "La11": [-0.01, 10.28, 4.14], "La12": [3.34, 5.86, 8.23], "La13": [4.7, 1.18, 7.89], "La14": [1.22, 6.97, 3.08], "La15": [9.69, 8.75, 7.36], "La17": [2.29, 3.44, 2.6], "La18": [10.7, 4.48, 5.43], "O21": [10.92, 0.81, 9.65], "O22": [4.12, 5.88, 6.08], "O23": [7.0, 6.42, 4.83], "O24": [7.23, 0.95, 7.09], "O26": [2.04, 9.58, 9.48], "O30": [6.43, 9.8, 10.57], "O32": [0.74, 3.25, 6.26], "O34": [10.78, 5.35, 3.31], "O36": [6.55, 10.28, 8.1], "O37": [7.52, 7.58, 7.19], "O38": [8.73, 10.78, 2.52], "O40": [3.37, 10.55, 7.47], "O41": [1.99, 1.21, 5.19], "O42": [12.18, 2.59, 4.15], "O43": [4.27, 8.18, 8.71], "O44": [1.37, 5.28, 1.33], "O45": [1.85, 1.74, 1.05], "O47": [2.41, 8.4, 1.7], "O48": [3.91, 1.67, 2.87], "O49": [1.05, 5.14, 8.13], "O50": [8.92, 10.96, 7.17], "O51": [2.09, 5.07, 4.38], "O55": [7.4, 8.87, 3.37], "O57": [9.17, 2.94, 4.97], "O58": [3.52, 3.33, 8.33], "O59": [4.27, 3.69, 1.24], "O60": [5.03, 0.77, 5.54], "O61": [8.89, 9.58, 0.13], "O63": [9.45, 6.56, 5.7], "O64": [9.06, 7.54, 9.55], "O67": [2.02, 6.54, 10.67], "O68": [12.5, -0.73, 11.82], "O71": [2.92, 1.3, 9.85], "O72": [0.64, 8.02, 5.11], "O74": [10.8, 3.63, 8.01], "O76": [3.67, 7.02, 3.8], "O77": [2.49, 10.32, 3.48], "O78": [1.03, 2.57, 8.76], "O80": [7.08, 9.97, 5.55], "O81": [2.44, 3.91, 10.63], "O82": [3.25, 10.65, 0.87], "O83": [11.97, 4.56, 11.24], "O86": [11.53, 8.28, 2.83], "O87": [8.07, 0.23, 4.39], "O88": [11.38, 0.68, 5.72], "Si91": [0.6, 2.03, 5.19], "Si92": [3.08, 9.19, 8.27], "Si99": [3.29, 9.66, 2.14], "Si100": [8.13, 10.14, 4.15], "Si104": [1.57, 5.13, 11.29], "Si105": [9.97, 8.5, 10.55], "Si106": [0.44, 3.72, 7.77], "Si108": [7.35, 10.94, 6.83], "Si109": [2.51, 2.81, 9.46], "Sn110": [3.6, 0.5, 4.32]}}, {"charge": "0", "unpaired_electrons": 0, "lowest_of_the_charges_tried_at_fermi_levels": "above 1.49 eV and below 3.28 eV", "formation_energy_in_r2scan_ev": 5.76, "bonds_of_the_added_Sn": "O at 1.89, O at 1.90, O at 1.96, O at 1.97 Å", "other_minima": [{"uncorrected_energy_over_this_in_hse06_ev": 0.19, "unpaired_electrons": 0}], "unpaired_electrons_tried_in_either_method": [0], "starts": {"HSE06": 2, "r²SCAN": 15}, "largest_force_ev_per_angstrom": 0.029, "relaxed_positions_of_atoms_that_moved_over_0.15_angstrom": {"La3": [6.85, 10.1, 1.21], "La4": [5.67, 8.13, 4.32], "La5": [9.91, 0.53, -0.47], "La6": [0.93, 9.15, -0.09], "La7": [9.33, 1.42, 7.64], "La8": [9.5, 7.16, 3.45], "La9": [1.01, -0.19, 8.84], "La11": [-0.17, 10.35, 3.83], "La12": [3.29, 5.79, 8.31], "La14": [1.36, 7.05, 2.97], "La16": [10.08, 1.43, 3.72], "La17": [2.18, 3.36, 2.73], "La18": [11.49, 4.91, 5.72], "O21": [10.97, 0.67, 9.07], "O22": [4.04, 5.7, 6.18], "O23": [7.32, 6.51, 4.73], "O24": [6.92, 0.73, 7.12], "O25": [5.83, 3.18, 7.01], "O26": [1.85, 9.43, 9.41], "O28": [4.86, 9.54, 2.44], "O29": [12.53, 0.26, 2.87], "O31": [9.42, 3.89, 10.76], "O34": [10.9, 5.24, 3.46], "O37": [7.59, 7.54, 7.2], "O38": [9.77, 10.7, 2.86], "O39": [4.4, 4.54, 3.77], "O40": [3.13, 10.59, 7.58], "O41": [1.69, 0.7, 5.17], "O42": [12.2, 2.63, 4.67], "O43": [4.18, 8.17, 8.76], "O44": [1.38, 5.28, 1.37], "O45": [1.82, 2.07, 0.85], "O47": [2.57, 8.33, 1.47], "O48": [3.7, 1.6, 2.93], "O49": [1.0, 4.97, 7.83], "O51": [1.97, 5.1, 4.48], "O54": [7.21, 5.29, 11.0], "O55": [7.71, 8.99, 3.17], "O56": [11.2, 1.91, 1.35], "O57": [8.92, 2.46, 5.44], "O58": [3.35, 3.31, 8.36], "O60": [4.72, 0.83, 5.6], "O61": [8.94, 9.88, -0.02], "O62": [8.7, 2.34, 1.85], "O63": [9.6, 6.43, 5.89], "O64": [9.03, 7.66, 9.56], "O67": [1.92, 6.62, 10.68], "O70": [0.16, 9.73, 6.52], "O71": [2.94, 1.34, 9.91], "O72": [0.51, 7.49, 5.17], "O75": [9.57, 9.24, 4.88], "O76": [3.6, 7.05, 3.96], "O77": [2.51, 10.11, 3.37], "O79": [5.89, 5.76, 1.9], "O80": [6.15, 9.8, 5.67], "O81": [2.63, 4.12, 10.66], "O82": [3.03, 10.73, 0.79], "O83": [12.01, 4.58, 11.26], "O84": [7.71, 4.93, 6.94], "O85": [8.5, 6.04, 1.55], "O86": [11.64, 8.22, 2.73], "O87": [8.09, -0.02, 4.42], "O88": [11.14, 0.54, 5.81], "Si91": [0.49, 1.75, 5.46], "Si92": [2.98, 9.13, 8.25], "Si98": [7.99, 6.34, 6.19], "Si99": [3.33, 9.66, 1.95], "Si100": [8.62, 10.16, 3.88], "Si103": [0.51, 1.17, 1.09], "Si104": [1.6, 5.2, 11.34], "Si105": [9.97, 8.6, 10.52], "Si107": [3.51, 5.62, 4.71], "Si109": [2.48, 2.86, 9.64], "Sn110": [3.42, 0.33, 4.32]}}, {"charge": "−1", "unpaired_electrons": 1, "carriers": "on or beside the defect", "formation_energy_in_r2scan_ev": 8.3, "correction_included_in_hse06_ev": -0.06, "bonds_of_the_added_Sn": "O at 1.99, O at 2.00, O at 2.12, O at 2.21 Å", "atoms_with_most_spin": [{"atom": "Sn110", "spin": 0.47}, {"atom": "O60", "spin": 0.17, "from_the_added_atom_angstrom": 2.0, "bonds": "Sn at 2.00, La at 2.32, La at 2.37 Å"}, {"atom": "O77", "spin": 0.16, "from_the_added_atom_angstrom": 2.2, "bonds": "Si at 1.67, Sn at 2.21, La at 2.52, La at 3.02 Å"}], "unpaired_electrons_tried_in_either_method": [1], "starts": {"HSE06": 1, "r²SCAN": 26}, "largest_force_ev_per_angstrom": 0.018, "relaxed_positions_of_atoms_that_moved_over_0.15_angstrom": {"La4": [5.63, 8.12, 4.4], "La5": [9.85, 0.59, -0.38], "La6": [0.94, 9.04, -0.24], "La7": [9.3, 1.47, 7.67], "La8": [9.49, 7.13, 3.45], "La9": [1.0, -0.01, 8.94], "La10": [10.46, 4.31, 1.23], "La11": [-0.17, 10.35, 3.7], "La12": [3.27, 5.88, 8.15], "La13": [4.59, 1.4, 8.0], "La14": [1.4, 6.98, 2.92], "La16": [10.06, 1.48, 3.74], "La17": [2.41, 2.72, 3.21], "La18": [11.48, 4.85, 5.7], "La19": [10.5, 5.7, 9.42], "O21": [10.92, 0.75, 9.16], "O22": [4.1, 5.91, 6.04], "O23": [7.28, 6.45, 4.77], "O26": [1.84, 9.54, 9.34], "O28": [4.74, 9.48, 2.4], "O29": [12.34, 0.43, 2.89], "O32": [0.93, 2.06, 7.01], "O34": [10.78, 5.14, 3.49], "O37": [7.52, 7.69, 7.11], "O38": [9.68, 10.72, 2.77], "O39": [4.7, 4.41, 3.91], "O40": [3.11, 10.72, 7.51], "O41": [1.76, 0.75, 4.95], "O42": [12.19, 2.6, 4.88], "O43": [4.17, 8.29, 8.65], "O44": [0.81, 5.64, 1.12], "O45": [1.92, 2.05, 1.05], "O47": [2.55, 8.16, 1.29], "O48": [3.88, 1.0, 3.02], "O49": [1.22, 4.76, 7.36], "O51": [2.17, 4.94, 4.27], "O52": [11.6, 7.03, 7.85], "O55": [7.62, 8.99, 3.22], "O56": [11.27, 2.08, 1.22], "O57": [8.91, 2.48, 5.49], "O59": [4.2, 3.44, 1.56], "O60": [4.49, 1.35, 5.68], "O61": [8.89, 9.89, -0.06], "O63": [9.6, 6.53, 5.92], "O64": [8.97, 7.75, 9.47], "O66": [7.29, 3.46, 9.08], "O67": [1.95, 6.63, 10.37], "O68": [12.54, -0.42, 11.75], "O69": [2.18, 8.15, 7.14], "O70": [0.09, 9.64, 6.33], "O71": [2.91, 1.41, 10.0], "O72": [0.61, 7.29, 5.18], "O75": [9.54, 9.27, 4.83], "O76": [3.74, 6.91, 3.69], "O77": [2.25, 9.86, 3.21], "O81": [2.51, 4.12, 10.89], "O82": [2.89, 10.56, 0.66], "O83": [11.91, 4.68, 10.83], "O84": [7.84, 5.09, 7.16], "O86": [11.55, 8.12, 2.77], "O87": [8.07, 0.02, 4.42], "O88": [11.13, 0.42, 5.79], "Si91": [0.5, 1.6, 5.51], "Si92": [2.96, 9.25, 8.17], "Si98": [7.99, 6.42, 6.22], "Si99": [3.2, 9.53, 1.87], "Si103": [0.51, 1.29, 1.08], "Si104": [1.43, 5.32, 11.13], "Sn110": [3.66, -0.14, 4.64]}}, {"charge": "−2", "unpaired_electrons": 0, "carriers": "on or beside the defect", "lowest_of_the_charges_tried_at_fermi_levels": "above 3.28 eV", "formation_energy_in_r2scan_ev": 10.5, "correction_included_in_hse06_ev": 0.16, "bonds_of_the_added_Sn": "O at 2.07, O at 2.08, O at 2.27 Å", "unpaired_electrons_tried_in_either_method": [0, 2], "starts": {"HSE06": 1, "r²SCAN": 19}, "largest_force_ev_per_angstrom": 0.016, "relaxed_positions_of_atoms_that_moved_over_0.15_angstrom": {"La4": [5.55, 8.17, 4.42], "La5": [9.84, 0.61, -0.33], "La6": [0.96, 8.97, -0.3], "La7": [9.3, 1.51, 7.71], "La8": [9.42, 7.11, 3.48], "La9": [1.01, 0.06, 9.02], "La10": [10.43, 4.34, 1.22], "La11": [-0.17, 10.32, 3.68], "La12": [3.28, 5.92, 8.09], "La13": [4.58, 1.47, 8.01], "La14": [1.42, 7.05, 2.87], "La16": [10.04, 1.48, 3.77], "La17": [2.53, 2.59, 3.37], "La18": [11.53, 4.83, 5.65], "La19": [10.45, 5.71, 9.37], "La20": [4.06, 1.07, 0.58], "O22": [4.08, 5.97, 5.97], "O23": [7.23, 6.48, 4.85], "O26": [1.81, 9.54, 9.32], "O28": [4.69, 9.42, 2.33], "O29": [12.25, 0.42, 2.91], "O32": [0.92, 2.01, 7.04], "O34": [10.7, 5.06, 3.48], "O37": [7.56, 7.71, 7.18], "O38": [9.61, 10.72, 2.78], "O39": [4.71, 4.4, 3.91], "O40": [3.12, 10.78, 7.58], "O41": [1.73, 0.7, 4.95], "O42": [12.2, 2.57, 4.91], "O43": [4.16, 8.32, 8.66], "O44": [0.65, 5.88, 1.01], "O45": [1.95, 2.01, 1.18], "O47": [2.64, 8.03, 1.08], "O48": [3.93, 0.87, 3.07], "O49": [1.3, 4.7, 7.28], "O51": [2.17, 4.93, 4.22], "O52": [11.63, 7.03, 7.85], "O55": [7.56, 8.99, 3.24], "O56": [11.3, 2.14, 1.24], "O57": [8.89, 2.47, 5.53], "O58": [3.52, 3.55, 8.73], "O59": [4.23, 3.38, 1.59], "O60": [4.44, 1.46, 5.7], "O61": [8.88, 9.89, -0.05], "O63": [9.6, 6.53, 5.94], "O64": [8.97, 7.77, 9.48], "O66": [7.22, 3.45, 9.1], "O67": [1.91, 6.57, 10.2], "O68": [12.53, -0.36, 11.77], "O69": [2.19, 8.21, 7.11], "O70": [0.07, 9.61, 6.26], "O72": [0.67, 7.24, 5.18], "O73": [5.66, 5.65, 8.57], "O75": [9.48, 9.28, 4.86], "O76": [3.76, 6.88, 3.59], "O77": [2.04, 9.57, 2.98], "O80": [6.1, 9.91, 5.71], "O81": [2.41, 4.1, 11.03], "O82": [2.85, 10.49, 0.59], "O83": [11.85, 4.65, 10.75], "O84": [7.87, 5.11, 7.23], "O86": [11.42, 8.04, 2.84], "O87": [8.02, 0.02, 4.45], "O88": [11.1, 0.4, 5.81], "Si91": [0.49, 1.55, 5.53], "Si92": [2.95, 9.29, 8.17], "Si94": [6.54, 4.45, 7.94], "Si96": [0.66, 8.12, 6.53], "Si98": [7.99, 6.44, 6.27], "Si99": [3.16, 9.42, 1.78], "Si103": [0.5, 1.32, 1.13], "Si104": [1.35, 5.34, 11.06], "Si105": [9.95, 8.66, 10.47], "Si106": [0.51, 3.42, 7.83], "Sn110": [3.77, -0.29, 4.8]}}]}